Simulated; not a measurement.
{"formula": "Y6As5Se", "space_group": "C2/m", "property": "optical response and colour of a metal", "method": {"name": "r²SCAN", "program": "dft", "known_error": "In our tests on 21 metals, its reflectance near 633 nm missed the measured one by 4 percentage points in the median, but by 19 to 28 in copper, TiN and AuAl₂, and in an earlier test by 38 in VN."}, "notes": ["The spectrum is that of independent particles, without local fields or spin–orbit coupling. The free electrons' damping isn't calculated, but taken as 0.1 eV. The transitions between bands are smeared by 0.1 eV, and their lifetimes, which would smooth peaks and dips, are left out.", "A reflectance is a flat surface's at normal incidence, and the colour is that of its mirror reflection in daylight. They and ε are means over polarisations. The film is free-standing and has that mean ε, and the sunlight is AM1.5G. The sphere is far smaller than the wavelength, and a value for a range is a mean over photon energy.", "The lowest plasmon is taken as the first energy at which ε₁ rises through zero with an ε₂ under 2, or under 5 if that zero is sharp. The strongest peak of energy loss can lie far higher."], "structure": {"cell": {"a": 7.124, "b": 12.329, "c": 7.12, "beta": 109.53}, "sites": [["Y", "4i", 0.2451, 0, 0.7537], ["Y", "8j", 0.2458, 0.1697, 0.2465], ["As", "2a", 0, 0, 0], ["As", "4g", 0, 0.3351, 0], ["As", "4h", 0, 0.1669, 0.5], ["Se", "2d", 0, 0.5, 0.5]], "relaxed_in": "r²SCAN", "starting_structure": "a calculated one from the Alexandria database"}, "values": {"unscreened_plasma_energy_of_free_electrons_eV": 3.36, "polarisation_of_plasmon_and_onset": "none, as they are those of the mean ε", "lowest_plasmon_eV": 1.01, "interband_onset_eV": null, "width_of_clear_window_above_plasmon_eV": 0.52, "reflectance_percent": {"450 nm": 35, "550 nm": 35, "633 nm": 33, "650 nm": 33}, "permittivity_at_633_nm": {"ε1": 10, "ε2": 6.9}, "interband_ε2": {"0.5 eV": 0.38, "0.75 eV": 0.13, "1 eV": 0.07, "1.25 eV": 0.04, "1.5 eV": 0.6, "2 eV": 6.8, "3 eV": 9.2, "5 eV": 9.1}, "colour_CIELAB": {"L*": 65, "a*": -2, "b*": 0, "C*": 2}, "sunlight_absorbed_by_an_opaque_piece_percent": 65, "daylight_through_a_10_nm_film_percent": 43, "width_of_hyperbolic_range_eV": 0.0, "absorption_of_a_small_sphere_in_water_um2_per_um3": {"400 to 700 nm": 10, "700 to 1350 nm": 4.3}, "mean_interband_ε2_from_800_to_2500_nm": 0.17}, "ground_state": {"method": "r²SCAN", "program": "dft", "energy_above_hull_meV_per_atom": 0, "magnetic_order": "none"}, "notes_on_the_results": {"notes": ["With the transitions between bands, the lowest plasmon lies at 1.01 eV, where the mean ε₁ rises through zero and ε₂, with the free electrons' part, is 1.2.", "Up to 8 eV, the mean ε₂ of the transitions between bands has a local peak of 9.9 at 4.4 eV. It is already over 1 at 0.3 eV, the lowest energy that is looked at, so no onset is given. But it falls under 1 higher up. Counting only energies below 5 eV, it stays there longest from 0.38 eV, and that stretch ends at 1.53 eV. It stays under 1 from the plasmon up to 1.53 eV, which is a clear window of 0.52 eV.", "Between 0.5 and 5 eV, a small sphere of it in water absorbs with its most prominent peak at 0.89 eV, where its cross-section for each volume is 57 μm² per μm³ and ε is −3.5 + 1.7i. The sphere's plasmon needs ε₁ near −3.5 and a small ε₂."]}, "run_times": {"this_property": ["r²SCAN single point with independent-particle optics (12 atoms, 6×6×6 k-mesh, 193 bands, k·p interpolation between the k-points): 83 s on 16 vCPUs (AMD EPYC)."]}}